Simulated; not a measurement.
{"material": "amorphous Si₉₄Al₆ oxide", "family": "silicate glasses and oxynitrides", "design": {"base": "Si", "second": "Al", "second_percent": 6, "third": null, "third_percent": 0, "fourth": null, "fourth_percent": 0, "nitrogen": 0}, "nominal_atomic_percent": {"Al": 2.02, "O": 66.33, "Si": 31.65}, "method": "One cell of this glass, which learned potentials quenched from the melt and DFT then relaxed. One cell's values scatter about the glass's. Springs kept the hot anions from pairing. So fast a quench leaves more disorder than a real glass has, and the composition may really crystallise or unmix. VASP then calculated the cells in r²SCAN+rVV10 at one k-point, without spin. A cell counts as relaxed if no force is over 0.15 eV/Å. A learned potential proposes how the ions follow a strain or a field, and directions in which it slides are pinned. That can leave one cell's modulus a fifth too high. The moduli are Voigt's averages, an upper bound. Neighbours are counted within 1.32 times the cation's usual distance to its three nearest anions, and their means are over the cations. The mean bond length averages each kind of bond's median. The formation energy is from the elements' crystals and molecules, whose runs had their own cutoff and k-meshes, with no correction. The electrons' responses are plain r²SCAN's. The spectrum is of independent electrons on a finer mesh, with the empty bands raised by HSE06's shift. Tauc's line is fitted where α is 30,000 to 200,000 per cm, and no gap is given where it ends well below the cells' lowest transitions. The index is at 633 nm, from ε∞ in a finite field, with that spectrum's dispersion.", "check_against_measurements": {"summary": "Against measurements on dense films and bulk glasses of oxides and oxynitrides, this method's mean error, and its root-mean-square error in a change, were: density 1% low and 5% (45 cases); Young's modulus 18% low and 21% (29 cases); index 1% high and 3% (34 cases); dielectric constant κ 3% low and 37% (76 cases); Tauc gap 13% low and 23% (31 cases, and 1 with no value). Over amorphous materials of all sorts, they were 1% high and 2% for 50 bond lengths, and 1% high and 13% for 53 coordination numbers. No formation energy or thermal conductivity was compared.", "properties": {"density": {"bar": "met", "least_change_taken_as_resolved": "12%"}, "Young's modulus": {"bar": "missed, with an error in a change of 21% (23% among films), against a bar of 11% and 64% for predicting no change", "least_change_taken_as_resolved": "26%"}, "refractive index": {"bar": "missed, with an error in a change of 4.1% among films, against a bar of 3.5% and 19% for predicting no change", "least_change_taken_as_resolved": "7%"}, "dielectric constant κ": {"bar": "missed, with an error in a change of 37% (45% among films), against a bar of 15% and 90% for predicting no change", "least_change_taken_as_resolved": "57%"}, "Tauc gap": {"bar": "missed, with an error in a change of 23%, against a bar of 9% and 39% for predicting no change", "least_change_taken_as_resolved": "26%"}, "mean bond length": {"bar": "missed, with an error in a change of 2.7% among films, against a bar of 2% and 22% for predicting no change", "least_change_taken_as_resolved": "4%"}, "mean coordination number": {"bar": "missed, with an error in a change of 13% (15% among films), against a bar of 10% and 69% for predicting no change", "least_change_taken_as_resolved": "17%"}}}, "atoms_in_the_cell": {"Al": 2, "O": 67, "Si": 32}, "density_g_per_cm3": 2.339, "youngs_modulus_gpa": 81.184, "mean_coordination": 4.0, "mean_bond_length_angstrom": 1.628, "formation_energy_ev_per_atom": -2.958, "static_dielectric_constant": 4.191, "refractive_index": 1.491, "tauc_gap_ev": 7.624, "bulk_modulus_gpa": 46.295, "shear_modulus_gpa": 33.61, "electronic_dielectric_constant": 2.199, "hse06_gap_between_levels_at_gamma_ev": 6.922, "failures": [], "structure_from_the_learned_potential": {"cubic_cell_side_angstrom": 11.291, "positions_angstrom": {"Al": [[10.729, 8.678, 4.068], [5.989, 7.244, 0.152]], "O": [[6.642, 5.788, 8.156], [5.433, 3.741, 8.972], [5.322, 4.575, 6.155], [11.198, 4.173, 9.457], [0.234, 10.424, 9.895], [0.285, 10.068, 3.463], [7.5, 11.138, 1.518], [2.964, 4.313, 10.185], [9.646, 7.317, 0.578], [5.79, 3.362, 3.827], [2.91, 6.956, 10.291], [0.314, 0.686, 6.624], [4.471, 10.307, 9.12], [1.827, 5.663, 3.434], [7.392, 2.435, 8.122], [7.696, 3.61, 5.715], [2.714, 0.502, 7.818], [5.146, 8.676, 11.073], [3.158, 2.068, 0.384], [0.995, 3.45, 0.458], [4.893, 1.438, 9.575], [7.491, 10.89, 4.063], [9.735, 10.837, 8.136], [2.808, 3.255, 3.701], [6.735, 10.746, 10.396], [9.388, 8.775, 9.688], [2.583, 1.234, 5.29], [7.674, 1.872, 11.059], [2.769, 7.469, 1.707], [3.96, 5.794, 8.138], [6.049, 6.636, 1.74], [11.172, 7.76, 5.458], [4.256, 9.267, 5.771], [4.424, 11.056, 0.48], [9.672, 3.547, 0.317], [9.486, 10.496, 5.672], [9.343, 11.17, 11.035], [6.826, 5.669, 4.2], [4.347, 5.607, 3.516], [3.363, 0.831, 2.721], [9.599, 6.208, 9.387], [1.851, 10.088, 5.952], [5.237, 5.79, 10.426], [0.106, 6.016, 7.502], [0.045, 8.631, 7.959], [2.417, 8.214, 4.171], [5.581, 7.95, 3.934], [0.858, 8.447, 0.253], [7.638, 4.408, 10.299], [9.747, 0.472, 2.824], [0.884, 1.386, 3.298], [5.442, 1.934, 1.646], [0.201, 7.56, 2.685], [7.199, 3.846, 1.474], [7.036, 9.142, 5.828], [0.349, 0.088, 1.084], [5.411, 7.174, 6.431], [9.001, 8.691, 3.959], [5.181, 1.258, 7.282], [7.745, 1.96, 3.054], [9.383, 4.194, 7.608], [2.148, 7.64, 6.714], [0.838, 6.126, 0.591], [7.443, 7.166, 10.54], [11.057, 1.693, 10.299], [9.288, 1.71, 6.568], [3.23, 4.495, 1.45]], "Si": [[0.026, 0.144, 2.685], [4.098, 1.11, 1.293], [1.872, 7.225, 3.059], [5.197, 10.197, 10.61], [6.388, 4.945, 9.501], [8.245, 9.743, 4.904], [0.512, 7.489, 6.9], [11.153, 7.376, 1.034], [2.585, 3.562, 0.294], [10.509, 9.634, 8.906], [5.817, 2.244, 8.46], [6.433, 4.298, 4.988], [10.389, 5.156, 8.452], [5.725, 6.472, 3.277], [6.496, 2.784, 2.499], [11.035, 3.237, 10.765], [3.092, 4.699, 3.056], [8.993, 7.361, 10.333], [8.453, 3.006, 7.011], [1.873, 0.33, 6.426], [10.036, 0.298, 6.741], [3.695, 5.658, 9.715], [2.015, 7.27, 0.275], [4.22, 0.452, 8.404], [8.072, 3.385, 0.186], [7.809, 0.257, 11.283], [8.157, 0.43, 2.869], [5.623, 8.434, 5.474], [10.925, 0.211, 10.936], [2.413, 1.676, 3.745], [5.301, 5.809, 7.201], [2.708, 8.77, 5.677]]}}, "structure_relaxed_by_dft": {"cubic_cell_side_angstrom": 11.286, "positions_angstrom": {"Al": [[10.713, 8.664, 4.056], [5.978, 7.225, 0.15]], "O": [[6.629, 5.805, 8.145], [5.437, 3.75, 8.948], [5.311, 4.575, 6.148], [11.21, 4.17, 9.453], [0.24, 10.41, 9.883], [0.28, 10.05, 3.446], [7.505, 11.134, 1.525], [2.966, 4.302, 10.182], [9.622, 7.302, 0.587], [5.792, 3.362, 3.825], [2.893, 6.948, 10.282], [0.314, 0.687, 6.634], [4.479, 10.3, 9.114], [1.826, 5.663, 3.437], [7.396, 2.429, 8.123], [7.688, 3.617, 5.721], [2.715, 0.503, 7.826], [5.142, 8.659, 11.067], [3.161, 2.065, 0.397], [0.996, 3.445, 0.469], [4.893, 1.447, 9.575], [7.493, 10.908, 4.078], [9.722, 10.834, 8.139], [2.815, 3.253, 3.698], [6.738, 10.73, 10.397], [9.379, 8.766, 9.695], [2.585, 1.235, 5.298], [7.668, 1.869, 11.046], [2.759, 7.468, 1.702], [3.949, 5.793, 8.132], [6.05, 6.623, 1.736], [11.166, 7.756, 5.447], [4.251, 9.28, 5.769], [4.429, 11.047, 0.479], [9.67, 3.539, 0.309], [9.49, 10.486, 5.674], [9.348, 11.163, 11.031], [6.828, 5.673, 4.202], [4.348, 5.614, 3.523], [3.375, 0.825, 2.732], [9.604, 6.197, 9.395], [1.842, 10.088, 5.951], [5.226, 5.786, 10.422], [0.105, 6.01, 7.495], [0.027, 8.623, 7.947], [2.421, 8.209, 4.173], [5.588, 7.963, 3.925], [0.832, 8.438, 0.247], [7.634, 4.398, 10.277], [9.752, 0.478, 2.825], [0.893, 1.38, 3.301], [5.447, 1.933, 1.644], [0.193, 7.551, 2.686], [7.195, 3.853, 1.463], [7.032, 9.141, 5.832], [0.359, 0.093, 1.079], [5.389, 7.173, 6.407], [8.984, 8.694, 3.949], [5.189, 1.249, 7.276], [7.756, 1.975, 3.041], [9.379, 4.19, 7.617], [2.147, 7.639, 6.715], [0.828, 6.111, 0.594], [7.426, 7.134, 10.52], [11.061, 1.691, 10.283], [9.283, 1.71, 6.556], [3.235, 4.504, 1.451]], "Si": [[0.035, 0.142, 2.68], [4.104, 1.104, 1.299], [1.866, 7.226, 3.06], [5.199, 10.183, 10.606], [6.387, 4.958, 9.49], [8.24, 9.745, 4.908], [0.508, 7.483, 6.892], [11.131, 7.358, 1.039], [2.588, 3.559, 0.302], [10.495, 9.623, 8.903], [5.818, 2.248, 8.452], [6.43, 4.302, 4.986], [10.392, 5.15, 8.453], [5.726, 6.479, 3.276], [6.497, 2.791, 2.492], [11.039, 3.234, 10.76], [3.094, 4.703, 3.06], [8.979, 7.347, 10.329], [8.452, 3.005, 7.01], [1.873, 0.334, 6.434], [10.031, 0.299, 6.743], [3.685, 5.653, 9.709], [2.0, 7.268, 0.273], [4.225, 0.453, 8.404], [8.068, 3.384, 0.176], [7.812, 0.256, 11.279], [8.161, 0.441, 2.875], [5.616, 8.444, 5.467], [10.93, 0.209, 10.924], [2.423, 1.673, 3.75], [5.285, 5.815, 7.188], [2.705, 8.773, 5.677]]}}, "run_times": ["melt and quench on the learned potential PET-MAD-S 1.6 (with VASP's single points, to correct its pressure), 6 runs (101 atoms): 4,944 to 7,019 s each on 4 vCPUs (AMD EPYC).", "r²SCAN+rVV10 relaxation in VASP, 6 runs (101 atoms): 194 to 413 s each on 16 vCPUs (AMD EPYC, Intel Xeon).", "r²SCAN response to a field in VASP, 4 runs (101 atoms): 1,042 to 2,317 s each on 16 vCPUs (AMD EPYC).", "r²SCAN+rVV10 force constants in VASP, 4 runs (101 atoms): 458 to 808 s each on 16 vCPUs (AMD EPYC, Intel Xeon).", "r²SCAN+rVV10 elastic constants in VASP, 6 runs (101 atoms): 796 to 1,877 s each on 16 vCPUs (AMD EPYC).", "HSE06 levels in VASP, 4 runs (101 atoms): 151 to 207 s each on 16 vCPUs (AMD EPYC).", "r²SCAN optical spectrum in VASP, 4 runs (101 atoms): 514 to 1,076 s each on 16 vCPUs (AMD EPYC).", "r²SCAN response to a field in VASP (again, by damped steps, as the Born charges had missed their sum rule), 3 runs (101 atoms): 1,732 to 3,153 s each on 16 vCPUs (AMD EPYC, Intel Xeon)."]}